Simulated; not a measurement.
{"formula": "ZrTi2Ga4", "space_group": "I4/mmm", "property": "surface energy and work function", "of": {"face": "(1 1 0)", "terminations": ["Ga, with 2 Ti at 0.51 Å beneath it as cut", "ZrGa2, with Ga at 1.80 Å beneath it as cut"]}, "method": {"name": "r²SCAN on a slab", "program": "dft", "known_error": "In our r²SCAN tests, work functions were 0.2 eV too low on average and up to 0.7 (37 faces of 16 crystals), and five elements' mean surface energies within 21% of measurement; compounds' are untested."}, "notes": ["The surface stress is rough: in our test on one face of a metal, it went from 0.8 to 1.9 N/m with the mesh and the thickness.", "The cut breaks 15.9 Ti–Ga (2.73 Å), 15.9 Zr–Ti (3.53 Å), 12.0 Zr–Ga (2.81 to 3.26 Å) and 8.0 Ga–Ga (2.54 Å) bonds per nm², for the two new faces together.", "The slab's two sides differ, so its energy and stress are their means, and any pair of numbers is in the order of the terminations.", "The slab is bare and stoichiometric. A learned potential (PET-OMat) chose its cut and starting positions, from which r²SCAN relaxed it, with its middle held. A reconstruction may have been missed, and no other thickness was tried."], "values": {"mean_surface_energy_J_per_m2": 1.79, "work_function_eV": [4.53, 4.22], "mean_tensile_surface_stress_averaged_over_directions_N_per_m": 2.6, "outer_atoms_move_out_from_slab_middle_A": [{"Ga": 0.04}, {"Ga": 0.1, "Zr": -0.16}]}, "structure": {"cell": {"a": 6.524, "c": 5.438}, "sites": [["Zr", "2a", 0, 0, 0], ["Ti", "4d", 0, 0.5, 0.25], ["Ga", "8h", 0.3051, 0.3051, 0]], "relaxed_in": "r²SCAN", "starting_structure": "a calculated one from the Materials Project", "slab": {"atoms": 21, "thickness_A": 13.8, "surface_cell": {"a": 5.35, "b": 5.35, "gamma": 119.0}}}, "ground_state": {"method": "r²SCAN", "program": "dft", "energy_above_hull_meV_per_atom": 0, "magnetic_order": "none"}, "run_times": {"this_property": ["The learned potential PET-OMat, first guess at the structure, which DFT may not use (7 atoms): 11 s on 4 vCPUs (AMD EPYC).", "The learned potential PET-OMat, screening and relaxations of candidate slabs, 3 runs (at most 112 atoms): from 39 s (1 face) to 1.9 min (12 faces) on 16 vCPUs, summing to 3.4 min.", "r²SCAN relaxation in a fixed cell, 3 runs (cell with vacuum, 5 steps): from 21 s (28 atoms, 49 k-points) to 43 s (28 atoms, 42 k-points) on 16 vCPUs (AMD EPYC), summing to 88 s.", "r²SCAN single point, 3 runs (cell with vacuum): from 26 s (21 atoms, 121 k-points) to 40 s (28 atoms, 121 k-points) on 16 vCPUs (AMD EPYC), summing to 96 s.", "r²SCAN single point, 3 runs (7 atoms): from 43 s (1,800 k-points) to 46 s (1,936 k-points) on 4 vCPUs (AMD EPYC), summing to 2.2 min.", "Together these used 1.9 vCPU-hours.", "These runs were for 3 cuts of its faces together."]}}